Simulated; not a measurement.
{"formula": "BaSi7N10", "space_group": "Pc", "property": "surface energy and band edges", "of": {"face": "(1 0 0)", "terminations": ["half a plane of Ba, with N at 0.79 Å beneath it as cut", "half a plane of Ba, with N at 0.47 Å beneath it as cut"]}, "method": {"name": "r²SCAN on a slab", "program": "dft"}, "notes": ["The cut leaves half of one plane on each side, and a face that ends in a whole plane can have very different values.", "The slab's two sides differ, so its energy and stress are their means, and any pair of numbers is in the order of the terminations.", "The slab is bare and stoichiometric. A learned potential (PET-OMat) chose its cut.", "The remaining notes are on the crystal's structure and ground state.", "The gap in r²SCAN is typically 20 to 30% too narrow, by our tests."], "caution": "Some of these results are doubtful; see the notes after them.", "values": {"mean_surface_energy_J_per_m2": null, "ionisation_energy_eV": null, "electron_affinity_eV": null}, "structure": {"cell": {"a": 6.873, "b": 6.718, "c": 9.626, "beta": 106.22}, "sites": [["Ba", "2a", 0.0003, 0.0947, 0.0009], ["Si", "2a", 0.1103, 0.3759, 0.3648], ["Si", "2a", 0.2932, 0.3655, 0.6798], ["Si", "2a", 0.4202, 0.0269, 0.3442], ["Si", "2a", 0.476, 0.3713, 0.9851], ["Si", "2a", 0.603, 0.0276, 0.6563], ["Si", "2a", 0.6635, 0.3814, 0.2888], ["Si", "2a", 0.8508, 0.3939, 0.5996], ["N", "2a", 0.0718, 0.3885, 0.5407], ["N", "2a", 0.2154, 0.159, 0.3417], ["N", "2a", 0.2559, 0.4156, 0.8487], ["N", "2a", 0.3913, 0.1324, 0.6963], ["N", "2a", 0.4616, 0.4629, 0.1487], ["N", "2a", 0.5137, 0.1171, 0.0003], ["N", "2a", 0.6379, 0.1307, 0.307], ["N", "2a", 0.6744, 0.4996, 0.9486], ["N", "2a", 0.8009, 0.1678, 0.6546], ["N", "2a", 0.881, 0.4223, 0.2352]], "relaxed_in": "r²SCAN", "starting_structure": "a calculated one from the Materials Project", "slab": {"atoms": 108, "thickness_A": 19.8, "surface_cell": {"a": 6.72, "b": 9.63, "gamma": 90.0}}}, "ground_state": {"method": "r²SCAN", "program": "dft", "energy_above_hull_meV_per_atom": 0, "magnetic_order": "none"}, "notes_on_the_results": {"notes": ["As cut, the slab has an electric field inside, from a polar cut or from charge that passes between its sides, and it wasn't relaxed. Another termination of this face needn't have one. Such a field tilts a slab's levels, and makes its energy depend on its thickness. So its figures are unreliable, and none is given as a value.", "The cut breaks 15.5 Ba–N (2.88 to 3.41 Å) and 6.2 Si–N (1.74 to 1.76 Å) bonds per nm², besides 4.6 Ba–N (3.47 to 3.53 Å) contacts, for the two new faces together."], "on_the_method": {"known_error": "None applies, since it gives no value."}}, "run_times": {"this_property": ["The learned potential PET-OMat, first guess at the structure, which DFT may not use (36 atoms): 25 s on 4 vCPUs (AMD EPYC).", "The learned potential PET-OMat, screening and relaxations of candidate slabs, 6 runs: from 77 s (at most 128 atoms, 1 face) to 9.1 min (at most 128 atoms, 12 faces) on 16 vCPUs, summing to 23 min.", "r²SCAN single point, 24 runs: from 12 s (36 atoms, 36 k-points) to 7.0 min (108 atoms, 72 k-points, cell with vacuum) on 16 vCPUs (AMD EPYC), summing to 52 min.", "r²SCAN single point, 3 runs (36 atoms): from 40 s (3×3×3 k-mesh) to 44 s (30 k-points) on 4 vCPUs (AMD EPYC), summing to 2.1 min.", "r²SCAN relaxation in a fixed cell, 8 runs (cell with vacuum): from 33 s (72 atoms, 6 k-points, 6 steps) to 6.5 min (108 atoms, 24 k-points, 6 steps) on 16 vCPUs, summing to 17 min.", "r²SCAN single point with band energies (108 atoms, 9 k-points, bands at 17 k-points, cell with vacuum): 2.3 min on 16 vCPUs (AMD EPYC).", "r²SCAN single point with band energies, 2 runs (36 atoms, bands at 1 k-point): 26 s (12 k-points) and 38 s (18 k-points) on 4 vCPUs (AMD EPYC).", "HSE06 single point with band energies (36 atoms, 12 k-points, bands at 1 k-point): 40 s on 16 vCPUs (AMD EPYC).", "HSE06 single point, 3 runs (72 atoms, cell with vacuum): from 19 min (4 k-points) to 41 min (6 k-points) on 16 vCPUs (AMD EPYC), summing to 96 min.", "Together these used 51 vCPU-hours.", "These runs were for 7 cuts of its faces together."]}}